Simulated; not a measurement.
{"formula": "K3GaS3", "space_group": "C2/m", "property": "effective masses", "method": {"name": "r²SCAN+rVV10 without spin–orbit coupling or phonons, as the bare bands' conductivity masses, averaged over each edge's carriers at 300 K", "program": "The DFT code and BoltzTraP2 26.3.1", "known_error": "We have no test on bands as narrow as its holes', whose masses depend strongly on the functional, and whose real carriers often hop as small polarons, while in our tests the electrons' masses of 12 semiconductors were 8% off HSE06's."}, "notes": ["A carrier's mass is the harmonic mean over directions.", "The distance to the next band is the least at one k-point, among the states within 0.1 eV of the edge.", "A density-of-states mass gives the effective density of states at 300 K, and can lie under the conductivity mass where a band isn't parabolic.", "Coordinates of k are in the reciprocal axes of the conventional cell.", "The remaining notes are on the crystal's structure and ground state.", "The gap in r²SCAN+rVV10 is typically 20 to 30% too narrow, by our tests."], "values": {"electron_mass_mₑ": 0.37, "electron_masses_by_direction_mₑ": {"at 21° from [101]": 0.34, "along b": 0.37, "at 13° from [10−1]": 0.39}, "electron_density_of_states_mass_mₑ": 0.36, "effective_density_of_conduction_states_at_300_K_per_cm3": 5.4e+18, "conduction_bottom_at": "Γ", "distance_to_the_next_conduction_band_eV": 0.86, "hole_mass_mₑ": 3.9, "hole_masses_by_direction_mₑ": {"along b": 2.4, "at 7° from the normal to the bc plane": 4.0, "at 7° from c": 10}, "hole_density_of_states_mass_mₑ": 3.1, "effective_density_of_valence_states_at_300_K_per_cm3": 1.4e+20, "valence_top_at": "zone-boundary point k = (0, 1, 0)", "distance_to_the_next_valence_band_eV": 0.06}, "structure": {"cell": {"a": 8.45, "b": 12.75, "c": 7.44, "beta": 101.64}, "sites": [["K", "4g", 0, 0.178, 0], ["K", "4h", 0, 0.246, 0.5], ["K", "4i", 0.3912, 0, 0.1463], ["Ga", "4i", 0.1708, 0, 0.6495], ["S", "4i", 0.1028, 0, 0.3272], ["S", "8j", 0.2046, 0.3545, 0.2263]], "relaxed_in": "r²SCAN+rVV10", "starting_structure": "a calculated one from the Alexandria database"}, "ground_state": {"method": "r²SCAN+rVV10", "program": "dft", "energy_above_hull_meV_per_atom": 0, "magnetic_order": "none"}, "run_times": {"this_property": ["r²SCAN+rVV10 single point with band energies, 6 runs (14 atoms, 3×3×3 k-mesh): from 4 s (bands at 48 k-points) to 31 s (bands at 320 k-points) on 16 vCPUs, summing to 86 s.", "BoltzTraP2, band interpolation and Boltzmann transport (14 atoms, 8 bands, 486 irreducible k-points): 25 s on 4 vCPUs (Intel Xeon).", "Together these used 25 vCPU-minutes."]}}